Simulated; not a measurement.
{"formula": "TlAc2US6", "space_group": "R3", "property": "magnetic ordering temperature, exchange couplings and magnons", "method": {"name": "r²SCAN+rVV10 fit to collinear orders' energies, with a classical Monte Carlo", "program": "The DFT code and UppASD 6.0.2", "known_error": "Our tests had too few crystals with such spins to give its error."}, "notes": ["These values belong to the calculated collinear order, which may well not be the real one, and another order would have others.", "The couplings are from the energies of collinear orders, with the relaxed crystal held. 10 runs were made, in cells of up to 40 atoms. The k-meshes have 12 to 25 points.", "The Curie–Weiss temperature is much rougher than an ordering temperature, and can have the wrong sign where couplings compete.", "With the same couplings, quantum spins S would have mean-field and Curie–Weiss temperatures (S + 1)/S times as large as these classical ones.", "The remaining notes are on the crystal's structure and ground state.", "A partly filled 5f shell has several states in r²SCAN, and a calculation can end in one that is up to 0.1 eV per atom above the lowest, with another gap and another ranking of the magnetic orders.", "The ground state's moments on uranium are the spins alone, without the orbital moments that spin–orbit coupling brings. The real moments on uranium, and their order, may be quite different, or they may vanish.", "r²SCAN puts the filled 5f levels of uranium too high and the empty ones too low, so the real gap may be much wider than r²SCAN's.", "With spin–orbit coupling a gap in r²SCAN+rVV10 is usually too narrow, so it needn't be nearer the real one than the gap without.", "r²SCAN+rVV10 can choose the wrong magnetic order, or give one to a crystal that really has none."], "caution": "Some of these results are doubtful; see the notes after them.", "values": {"neel_temperature_K": null}, "structure": {"cell": {"a": 7.436, "c": 18.839}, "sites": [["Tl", "3a", 0, 0, 0], ["Ac", "3a", 0, 0, 0.2124], ["Ac", "3a", 0, 0, 0.7293], ["U", "3a", 0, 0, 0.52], ["S", "9b", 0.0493, 0.3456, 0.1149], ["S", "9b", 0.0673, 0.6774, 0.2754]], "relaxed_in": "r²SCAN+rVV10", "starting_structure": "a calculated one from the Alexandria database"}, "ground_state": {"method": "r²SCAN+rVV10", "program": "dft", "energy_above_hull_meV_per_atom": 120, "magnetic_order": "antiferromagnetic"}, "notes_on_the_results": {"notes": ["The fit is too poor for any of the figures below to be given as a value. Such a misfit comes from couplings of more than two spins, from orbitals that are filled differently in different orders, or from longer couplings than could be fitted.", "They are fitted to E = −Σ J e·e over pairs of unit vectors, so a positive J favours parallel spins. There are 2 couplings, out to 7.6 Å, which take in those of longer bonds. Of the couplings, 1 is too small to tell from none, and taken as none. The fit misses the energies by 0.37 meV per spin, where those energies span 1.6 meV per spin. The spins are U 1.0 μB, by the orders' net moments. Spin–orbit coupling is left out, and the functional describes the f moments of U badly, so what follows may be far from the truth.", "The chief couplings in meV, each with the first atom's number of such neighbours and how their spins lie: U–U −0.18 (6 at 7.61 Å, 33% opposed).", "All of one atom's couplings add up to: U −0.36 meV. In such a sum each counts as positive where it favours this order. In the model, parallel spins lie 0.36 meV per spin above this order, with the structure held.", "Cooled in UppASD, the model ends in another collinear order, 0.73 meV per spin below this order. In that state the U–U pairs at 7.61 Å that are parallel in this order have a mean cosine of −1.00. The gain is under twice what the fit misses its own energies by, so it doesn't show which state is really lower.", "In a classical Monte Carlo (UppASD) the cooled state orders at 3.0 K, against 4.2 K in mean field. That state isn't the collinear order that was calculated. The Curie–Weiss temperature is −4.2 K for these classical spins.", "The remaining notes are on the crystal's structure and ground state.", "The spins lie 7.4 Å or more apart and hardly couple, so they would be paramagnetic at all but the lowest temperatures."]}, "run_times": {"this_property": ["r²SCAN+rVV10 single point, 10 runs (spin-polarised): from 32 s (20 atoms, 18 k-points) to 3.8 min (40 atoms, 12 k-points) on 16 vCPUs, summing to 18 min.", "UppASD, classical Heisenberg Monte Carlo temperature scan with the model's ground state (2 spins and 6 couplings per cell, supercells of some thousands of spins): 26 s on 16 vCPUs (AMD EPYC).", "Together these used 4.8 vCPU-hours."]}}